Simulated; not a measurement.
{"formula": "Zn5Te4S", "space_group": "Imm2", "property": "point defect", "of": {"defect": "S on Zn's site", "site": ["Zn", "2a", 0, 0, 0]}, "method": {"name": "DD-RSH-CAM supercell at one k-point, with the atoms held where r²SCAN+rVV10 left them after a search in PBEsol, and corrected for its size", "program": "VASP 6.6.1, with our DFT code for the band gap and the permittivities, and pydefect 0.10.1 for the correction"}, "notes": ["Charges from +4 to −2 were calculated, in a supercell of 50 atoms whose images lie 10.3 Å apart. There, at one mean-value k-point, away from Γ, VASP relaxed 27 defect structures with PBEsol, and then, with r²SCAN+rVV10, the best at each charge that the defect held. A relaxation stops, often at its first step in the second functional, once it is predicted to gain under 4 meV more in the first or 8 meV in the second, and that gain is counted. One that runs out of steps may have up to 50 meV left. The size correction (after Kumagai and Oba) uses a static permittivity of 10.1 to 10.5 by axis. Of three sites it is on the one that is lowest at a charge of +4, by 0.10 and 0.22 eV in PBEsol. Its other charges were started only there, and on another site its levels may differ.", "Only the nearest neighbours are listed, so longer bonds may be left out.", "The remaining notes are on the crystal's structure and ground state.", "The gap in r²SCAN+rVV10 is typically 20 to 30% too narrow, by our tests.", "With spin–orbit coupling a gap in r²SCAN+rVV10 is usually too narrow, so it needn't be nearer the real one than the gap without."], "caution": "Some of these results are doubtful; see the notes after them.", "structure": {"cell": {"a": 4.204, "b": 21.059, "c": 5.909}, "sites": [["Zn", "2a", 0, 0, 0], ["Zn", "4d", 0, 0.2007, 0.0522], ["Zn", "4d", 0, 0.4113, 0.0535], ["Te", "4d", 0, 0.0953, 0.2894], ["Te", "4d", 0, 0.3048, 0.2916], ["S", "2b", 0, 0.5, 0.2928]], "relaxed_in": "r²SCAN+rVV10", "starting_structure": "a calculated one, made by putting other elements into a structure from the Materials Project or the Crystallography Open Database and relaxing it with the learned potential PET-OMat"}, "values": {"host_band_gap_eV": 2.36, "stable_charges": [0, -1, -2], "further_charges_may_be_stable": true, "transition_levels": [{"charges": "0/-1", "above_valence_band_eV": 1.37, "below_conduction_band_eV": 0.99}, {"charges": "-1/-2", "above_valence_band_eV": 1.42, "below_conduction_band_eV": 0.94}]}, "ground_state": {"method": "r²SCAN+rVV10", "program": "our DFT code", "energy_above_hull_meV_per_atom": 30, "magnetic_order": "none"}, "notes_on_the_results": {"notes": ["VASP then ran DD-RSH-CAM on three of the defect's structures and on the perfect cell, with the atoms held. Those are the states that were stable in r²SCAN or might become so, and the hybrid hasn't tested any other charge. The valence-band top is the perfect cell's highest level, moved by r²SCAN's step from its k-point to the true top, and the gap of 2.4 eV is DD-RSH-CAM's by our DFT code. These values leave out spin–orbit coupling, which narrows the ground state's gap by 0.16 eV. DD-RSH-CAM's share of exact exchange falls from 100% at short range to 13% at long range, which is the inverse of the crystal's electronic permittivity, and is half way between at 0.4 Å.", "As the Fermi level rises through the gap, the defect's charge goes from 0 to −1, then −2. (0/−1) lies 1.37 eV above the valence-band top and 0.99 eV below the conduction-band bottom. (−1/−2) lies 1.42 eV above the valence-band top and 0.94 eV below the conduction-band bottom. No positive state was found to be stable in the gap.", "Counting from the valence-band top, the study from r²SCAN+rVV10's energies, in HSE06's gap of 2.0 eV, has (0/−1) at 1.10 eV; (−1/−2) at 1.16 eV. That puts (0/−1) 0.87 eV and (−1/−2) 0.80 eV below HSE06's conduction-band bottom.", "At a charge of 0, it has 2 Te at 2.51 Å and 1 S at 2.71 Å, where Zn had 2 S at 2.43 Å and 2 Te at 2.64 Å (of which 1 S is now 3.56 Å away), and lies 0.9 Å off the site. At a charge of −1, with one unpaired electron and 83% of the atoms' spin on one S and one Te, it has 2 Te at 2.50 to 2.99 Å and 1 S at 2.51 Å, where Zn had 2 S at 2.43 Å and 2 Te at 2.64 Å (of which 1 S is now 3.63 Å away), and lies 1.2 Å off the site. At a charge of −2, it has 1 Zn at 2.31 Å and 1 Te at 2.35 Å, where Zn had 2 S at 2.43 Å and 2 Te at 2.64 Å (of which 1 Te is now 3.66 Å away and 2 S are now 3.25 to 3.44 Å away), and lies 1.7 Å off the site, and one Te atom has moved 0.9 Å away from the defect's site.", "The study in r²SCAN has this doubt. By a count of its electrons it could be a donor, but no run at a positive charge gave a state that is counted. r²SCAN's valence band lies above HSE06's, and may cover a donor level. So any level near that band may be wrong, and a positive charge may be stable.", "The charge −1 is stable by only 0.02 eV, which is within this method's error, so it may not be stable at all."], "on_the_method": {"known_error": "This sort of defect wasn't checked systematically, but donors' levels deeper than 0.1 eV were 0.4 eV from measured ones on average, and anion vacancies' 0.2 eV."}}, "run_times": {"this_property": ["Our DFT code, r²SCAN DFPT permittivity and Born charges with their ground state (10 atoms, 96 k-points, 432-point k-mesh for the density and further k-points of its own for the field's response): 1.8 min on 16 vCPUs (AMD EPYC).", "Our DFT code, RPA@r²SCAN dielectric matrix at one q-point with its ground state (10 atoms, 9 k-points, 1,091 empty bands, 150 eV screening cutoff): 64 s on 16 vCPUs (AMD EPYC).", "Our DFT code, DD-RSH-CAM single point (10 atoms, 64 k-points): 2.1 min on 16 vCPUs (AMD EPYC).", "Our DFT code, DD-RSH-CAM's screened stand-in single point with band energies (10 atoms, 64 k-points, bands at 1 k-point): 2.7 min on 16 vCPUs (AMD EPYC).", "Our DFT code, r²SCAN single point, 2 runs (10 atoms): 11 s (40 k-points) and 23 s (200 k-points) on 4 vCPUs (AMD EPYC).", "Our DFT code, r²SCAN single point with band energies, 3 runs (10 atoms): from 10 s (40 k-points, bands at 8 k-points) to 23 s (40 k-points, bands at 60 k-points) on 4 vCPUs, summing to 46 s.", "Our DFT code, HSE06 single point with band energies (10 atoms, 48 k-points, bands at 1 k-point): 91 s on 16 vCPUs (AMD EPYC).", "Our DFT code, r²SCAN DFPT Γ-point phonons, permittivity and Born charges with their ground state (10 atoms, 64 k-points, 432-point k-mesh for the density and further k-points of its own for the field's response): 7.2 min on 4 vCPUs (Intel Xeon Platinum 8488C).", "pydefect, finite-size charge corrections, 25 runs: 2 to 5 s each on 4 vCPUs, summing to 56 s.", "Its runs, timed or not, include those on the perfect crystal, and the semilocal search for the defect's structures."]}}